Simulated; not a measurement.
{"material": "amorphous Si₀.₈B₀.₂O₁.₉ on InGaAs₂", "family": "amorphous insulators on silicon, germanium and other cubic channels", "design": {"channel": "InGaAs2", "host": "Si", "guest": "B", "share": 0.2, "nitrogen": 0}, "what": "one periodic stack of amorphous Si₀.₈B₀.₂O₁.₉ and InGaAs₂(001), with two interfaces", "formula": "Ga24In24As40B12O126Si48", "method": "A stack is periodic, with two abrupt interfaces on InGaAs₂(001), and has no native oxide, interlayer, hydrogen or fixed charge. Both of the channel's faces end in Ga and In. The insulator has just enough extra anions to take the electrons of the faces' cut bonds. The channel is an unstrained, ordered cell of eight atoms, and not a random alloy. The insulator was melted and quenched between the faces by the learned potential PET-MAD, with every mass set to 25 u, under restraints that keep the channel whole, its back bonds free of anions, the anions apart and the film unpolarised. Then r²SCAN relaxed it for up to about eight steps at one k-point, with the channel's inner planes held, and lined up the two sides by the potentials at their atoms. The insulator's edges are medians over 6 cells of the glass alone, which PET-MAD quenched and r²SCAN relaxed. They are from PBE0 with 1/ε∞ of exact exchange, in one snapshot of PET-MAD's zero-point and 300 K vibrations. The channel's edges are HSE06's at r²SCAN's lattice, with the valence edge raised as spin–orbit coupling raises r²SCAN's. The code is our DFT code, but for the channel's lattice and spin–orbit shift and the glass's ε∞, which are VASP's.", "check_against_measurements": {"summary": "This method failed its check, against internal photoemission from one group on 12 channels and photoemission from seven groups on silicon. Between channels, a change in the insulator's conduction edge over the channel's valence edge was 0.68 eV off (root mean square), where 0.5 was allowed and predicting no change gives 0.70. A change of insulator was 0.69 eV off for electrons, against 0.64, and 0.87 for holes, against 0.92. Without silica, both were about twice as far off as predicting no change. Against internal photoemission, the conduction edges of insulators other than silica lay 0.5 eV too low on silicon, on average, and 0.5 eV too high on germanium. Barriers for holes were 0.7 eV too high on average, and Al₂O₃'s and HfO₂'s on silicon 0.9 to 2.3 eV too high. Nine of the alloy channels weren't compared, SiGe among them. The channel's gap, which the barrier for electrons subtracts, is unchecked, as are the density, the permittivity and the bonds.", "properties": {}}, "caveats": ["The potential feels no long-range field, and it sets where the ions near the interface end up, and so the interface's dipole. Melting eight pairs again in r²SCAN moved their mean barriers by up to 0.7 eV, and the standard errors leave that out.", "A stack has a gap if r²SCAN gives it over 0.3 eV at its one k-point. The others are averaged in, and the mean is unsound if they are the majority.", "By our own rule, a cell is partly crystallised if its cations' strongest Bragg peak is over half a perfect crystal's. Glassy ones have 0.15 to 0.4 of it, and some lie between.", "The hybrid's gaps of these glasses can miss those of real films by about 2 eV either way. Silica's is 9.9 eV against a measured 8.9 (Afanas'ev and Stesmans, 2000)."], "this_stack": {"electron_barrier_ev": 5.628, "hole_barrier_ev": 3.971, "r2scan_gap_at_one_k_point_ev": 0.119}, "mean_of_all_stacks": {"electron_barrier_ev": 4.721, "hole_barrier_ev": 4.878, "percent_with_a_gap": 90.0}, "partly_crystallised": false, "strongest_bragg_peak_of_the_cations": 0.19, "mean_atom_of_the_channel_faces": {"bonds_to_insulator_anions": 2.062, "bonds_to_insulator_cations": 0.125, "bonds_along_the_face": 0.0, "share_with_under_four_bonds": 0.188}, "largest_force_left_ev_angstrom": 0.109, "quench_ps": 13.8, "structure_from_learned_potential": {"lattice_angstrom": [[11.782, 0.0, 0.0], [0.0, 11.782, 0.0], [0.0, 0.0, 34.66]], "sites_fractional": [["Ga", 0.9907, 0.9555, 0.4223], ["In", 0.2451, 0.2865, 0.4329], ["Ga", 0.0021, 0.5239, 0.4063], ["In", 0.2535, 0.7496, 0.4154], ["Ga", 0.4566, 0.97, 0.4081], ["In", 0.775, 0.2708, 0.4227], ["Ga", 0.4959, 0.476, 0.4199], ["In", 0.7576, 0.7502, 0.4253], ["As", 0.1198, 0.3787, 0.3794], ["As", 0.3826, 0.1481, 0.3846], ["As", 0.1198, 0.8765, 0.3759], ["As", 0.3901, 0.614, 0.3812], ["As", 0.62, 0.3634, 0.3796], ["As", 0.8927, 0.1171, 0.3857], ["As", 0.6195, 0.8719, 0.3818], ["As", 0.871, 0.6412, 0.3729], ["Ga", 0.002, 0.2446, 0.3401], ["In", 0.2591, 0.0155, 0.3401], ["Ga", 0.0025, 0.7561, 0.3359], ["In", 0.2525, 0.5012, 0.3373], ["Ga", 0.501, 0.2449, 0.3383], ["In", 0.7517, 0.0041, 0.3402], ["Ga", 0.503, 0.7479, 0.3393], ["In", 0.744, 0.4956, 0.3374], ["As", 0.1151, 0.125, 0.2974], ["As", 0.385, 0.375, 0.2974], ["As", 0.1151, 0.625, 0.2974], ["As", 0.385, 0.875, 0.2974], ["As", 0.6151, 0.125, 0.2974], ["As", 0.885, 0.375, 0.2974], ["As", 0.6151, 0.625, 0.2974], ["As", 0.885, 0.875, 0.2974], ["Ga", 0.0, 0.0, 0.2549], ["In", 0.25, 0.25, 0.2549], ["Ga", 0.0, 0.5, 0.2549], ["In", 0.25, 0.75, 0.2549], ["Ga", 0.5, 0.0, 0.2549], ["In", 0.75, 0.25, 0.2549], ["Ga", 0.5, 0.5, 0.2549], ["In", 0.75, 0.75, 0.2549], ["As", 0.1151, 0.375, 0.2125], ["As", 0.385, 0.125, 0.2125], ["As", 0.1151, 0.875, 0.2125], ["As", 0.385, 0.625, 0.2125], ["As", 0.6151, 0.375, 0.2125], ["As", 0.885, 0.125, 0.2125], ["As", 0.6151, 0.875, 0.2125], ["As", 0.885, 0.625, 0.2125], ["Ga", 0.0, 0.25, 0.17], ["In", 0.25, 0.0, 0.17], ["Ga", 0.0, 0.75, 0.17], ["In", 0.25, 0.5, 0.17], ["Ga", 0.5, 0.25, 0.17], ["In", 0.75, 0.0, 0.17], ["Ga", 0.5, 0.75, 0.17], ["In", 0.75, 0.5, 0.17], ["As", 0.1151, 0.125, 0.1275], ["As", 0.385, 0.375, 0.1275], ["As", 0.1151, 0.625, 0.1275], ["As", 0.385, 0.875, 0.1275], ["As", 0.6151, 0.125, 0.1275], ["As", 0.885, 0.375, 0.1275], ["As", 0.6151, 0.625, 0.1275], ["As", 0.885, 0.875, 0.1275], ["Ga", 0.0044, 0.0076, 0.0843], ["In", 0.247, 0.2504, 0.0826], ["Ga", 0.007, 0.4943, 0.0884], ["In", 0.2564, 0.7453, 0.0847], ["Ga", 0.4999, 0.0057, 0.0848], ["In", 0.7497, 0.2475, 0.0841], ["Ga", 0.4994, 0.4953, 0.0823], ["In", 0.749, 0.751, 0.0849], ["As", 0.1006, 0.3798, 0.0398], ["As", 0.4062, 0.1471, 0.0423], ["As", 0.1288, 0.8837, 0.0415], ["As", 0.389, 0.6312, 0.0367], ["As", 0.6024, 0.3537, 0.0408], ["As", 0.8952, 0.1369, 0.0393], ["As", 0.6259, 0.8844, 0.0421], ["As", 0.903, 0.6273, 0.0498], ["Ga", 0.9539, 0.2931, 0.9901], ["In", 0.3107, 0.9806, 0.0103], ["Ga", 0.013, 0.7491, 0.0059], ["In", 0.2123, 0.5353, 0.0021], ["Ga", 0.5337, 0.2552, 0.9701], ["In", 0.7942, 0.9767, 0.0015], ["Ga", 0.5158, 0.7657, 0.996], ["In", 0.7529, 0.4957, 0.021], ["O", 0.8486, 0.3282, 0.6327], ["O", 0.1474, 0.9483, 0.5383], ["Si", 0.1551, 0.3996, 0.8375], ["Si", 0.6661, 0.6408, 0.8067], ["Si", 0.4558, 0.5766, 0.5448], ["Si", 0.5898, 0.261, 0.8186], ["Si", 0.349, 0.4091, 0.9378], ["O", 0.3974, 0.2513, 0.5166], ["O", 0.6713, 0.6453, 0.0024], ["Si", 0.1626, 0.4418, 0.6389], ["O", 0.149, 0.0374, 0.8115], ["O", 0.3542, 0.0559, 0.5499], ["O", 0.0849, 0.3565, 0.5567], ["O", 0.5838, 0.5823, 0.5275], ["Si", 0.7449, 0.8929, 0.6961], ["O", 0.4511, 0.1233, 0.7464], ["O", 0.0214, 0.5206, 0.9382], ["O", 0.1377, 0.4787, 0.683], ["O", 0.4202, 0.8023, 0.8434], ["O", 0.2549, 0.0154, 0.7456], ["Si", 0.5455, 0.2158, 0.7369], ["O", 0.8545, 0.1051, 0.7406], ["Si", 0.1224, 0.8063, 0.6222], ["Si", 0.4303, 0.3708, 0.4976], ["Si", 0.0114, 0.7118, 0.4662], ["O", 0.7933, 0.415, 0.896], ["O", 0.5185, 0.712, 0.7303], ["O", 0.1456, 0.5223, 0.8172], ["B", 0.0731, 0.6329, 0.9338], ["O", 0.702, 0.3244, 0.5736], ["O", 0.3699, 0.5457, 0.9337], ["O", 0.3553, 0.8826, 0.4303], ["O", 0.7133, 0.7421, 0.4798], ["O", 0.3937, 0.6962, 0.5374], ["B", 0.1644, 0.0716, 0.4601], ["B", 0.2239, 0.2277, 0.6112], ["O", 0.6841, 0.9632, 0.4885], ["O", 0.0538, 0.1262, 0.7528], ["O", 0.2492, 0.794, 0.6379], ["Si", 0.0742, 0.0611, 0.6369], ["O", 0.7224, 0.5041, 0.6182], ["O", 0.1093, 0.0585, 0.6801], ["B", 0.2089, 0.4809, 0.7142], ["B", 0.0108, 0.4164, 0.5802], ["Si", 0.272, 0.9825, 0.5228], ["O", 0.4515, 0.9572, 0.9002], ["Si", 0.9382, 0.2896, 0.8105], ["Si", 0.7916, 0.4006, 0.5979], ["O", 0.4202, 0.3592, 0.9729], ["O", 0.8266, 0.3868, 0.9744], ["O", 0.0258, 0.2943, 0.944], ["O", 0.3191, 0.2458, 0.5885], ["Si", 0.3046, 0.636, 0.9051], ["O", 0.682, 0.5904, 0.7631], ["O", 0.876, 0.0639, 0.4888], ["O", 0.7166, 0.1388, 0.6154], ["O", 0.9359, 0.8151, 0.4449], ["B", 0.0312, 0.8041, 0.7769], ["O", 0.7085, 0.7714, 0.8058], ["O", 0.6531, 0.5028, 0.9457], ["Si", 0.0882, 0.4059, 0.9275], ["Si", 0.3915, 0.5503, 0.6291], ["O", 0.2559, 0.933, 0.8674], ["O", 0.3945, 0.3828, 0.4509], ["O", 0.3517, 0.5999, 0.8629], ["O", 0.4933, 0.2894, 0.7018], ["O", 0.0624, 0.9014, 0.7585], ["O", 0.4742, 0.2373, 0.8418], ["O", 0.1603, 0.1334, 0.6073], ["O", 0.337, 0.7678, 0.9129], ["Si", 0.3822, 0.0172, 0.763], ["O", 0.3709, 0.0262, 0.8096], ["Si", 0.3678, 0.8644, 0.8812], ["O", 0.7502, 0.0632, 0.8781], ["Si", 0.7398, 0.0875, 0.496], ["Si", 0.7799, 0.088, 0.8334], ["O", 0.9665, 0.3857, 0.4959], ["O", 0.5073, 0.4942, 0.7289], ["O", 0.6679, 0.1484, 0.8158], ["O", 0.8248, 0.221, 0.688], ["O", 0.2536, 0.0586, 0.4836], ["O", 0.1138, 0.6663, 0.9754], ["O", 0.8871, 0.1747, 0.8303], ["Si", 0.0728, 0.3135, 0.5124], ["O", 0.2592, 0.5248, 0.6209], ["O", 0.9426, 0.1034, 0.6277], ["O", 0.7673, 0.8849, 0.7419], ["O", 0.6544, 0.2824, 0.9391], ["O", 0.9206, 0.7874, 0.7871], ["O", 0.4074, 0.6739, 0.6485], ["Si", 0.8011, 0.856, 0.7862], ["Si", 0.8343, 0.8405, 0.5756], ["O", 0.3325, 0.8656, 0.5118], ["O", 0.2774, 0.1545, 0.8631], ["O", 0.7225, 0.8227, 0.5494], ["Si", 0.5062, 0.9879, 0.9417], ["O", 0.8067, 0.9714, 0.8111], ["O", 0.6577, 0.6045, 0.6857], ["O", 0.9399, 0.8615, 0.5457], ["O", 0.1708, 0.6241, 0.909], ["O", 0.823, 0.7997, 0.6747], ["O", 0.8277, 0.0603, 0.9511], ["O", 0.0491, 0.4626, 0.6134], ["Si", 0.4002, 0.1835, 0.5581], ["O", 0.2843, 0.3556, 0.8312], ["O", 0.9276, 0.6098, 0.4796], ["O", 0.1597, 0.1305, 0.4278], ["O", 0.7784, 0.01, 0.674], ["Si", 0.6297, 0.505, 0.4924], ["O", 0.1181, 0.7554, 0.5776], ["O", 0.3044, 0.4139, 0.7145], ["Si", 0.4072, 0.6728, 0.8279], ["B", 0.7772, 0.1605, 0.7178], ["O", 0.6996, 0.1788, 0.4648], ["Si", 0.5935, 0.5989, 0.7273], ["O", 0.5631, 0.296, 0.7744], ["Si", 0.8842, 0.4787, 0.4785], ["Si", 0.1299, 0.019, 0.7649], ["O", 0.6635, 0.1576, 0.7243], ["O", 0.0333, 0.1789, 0.5107], ["O", 0.0868, 0.7632, 0.5006], ["B", 0.9849, 0.0909, 0.4926], ["O", 0.8606, 0.7324, 0.6028], ["O", 0.5962, 0.5549, 0.4501], ["O", 0.6084, 0.8793, 0.6907], ["O", 0.1083, 0.7213, 0.7846], ["O", 0.4831, 0.1164, 0.9546], ["Si", 0.4955, 0.8366, 0.7134], ["O", 0.0789, 0.9338, 0.6164], ["O", 0.3683, 0.333, 0.9002], ["Si", 0.7639, 0.9933, 0.9174], ["O", 0.319, 0.6561, 0.7925], ["O", 0.8711, 0.4003, 0.8254], ["O", 0.5554, 0.7175, 0.9471], ["O", 0.8779, 0.4393, 0.4327], ["O", 0.5674, 0.3813, 0.4954], ["Si", 0.6637, 0.638, 0.9555], ["O", 0.9958, 0.7195, 0.9209], ["O", 0.0712, 0.307, 0.8188], ["Si", 0.8778, 0.7734, 0.9338], ["O", 0.8734, 0.5915, 0.663], ["O", 0.7356, 0.5687, 0.839], ["O", 0.0561, 0.0177, 0.4696], ["O", 0.2137, 0.4116, 0.9515], ["O", 0.8987, 0.4315, 0.57], ["O", 0.1821, 0.3305, 0.4863], ["O", 0.7583, 0.4101, 0.6872], ["Si", 0.0739, 0.8321, 0.5422], ["Si", 0.4356, 0.4128, 0.7009], ["Si", 0.7343, 0.3926, 0.9377], ["O", 0.4456, 0.4553, 0.6567], ["Si", 0.6636, 0.8375, 0.508], ["O", 0.8089, 0.9471, 0.6021], ["O", 0.5319, 0.6303, 0.8163], ["O", 0.035, 0.7382, 0.6499], ["Si", 0.816, 0.0539, 0.6312], ["B", 0.4212, 0.7972, 0.521], ["O", 0.8315, 0.8758, 0.9072], ["Si", 0.2612, 0.0395, 0.8379], ["O", 0.5292, 0.1802, 0.5734], ["Si", 0.7512, 0.5297, 0.6637], ["O", 0.8978, 0.8261, 0.9784], ["O", 0.1977, 0.3105, 0.6372], ["Si", 0.7632, 0.4384, 0.8509], ["O", 0.3898, 0.843, 0.6833], ["O", 0.4569, 0.9086, 0.7506], ["Si", 0.1898, 0.6123, 0.7851], ["O", 0.7801, 0.6772, 0.9347], ["O", 0.461, 0.5454, 0.5892], ["O", 0.7207, 0.1258, 0.5396], ["O", 0.4397, 0.9065, 0.975], ["Si", 0.3524, 0.269, 0.8591], ["O", 0.926, 0.2764, 0.7641], ["O", 0.0935, 0.6447, 0.4347], ["O", 0.6407, 0.9581, 0.9375], ["O", 0.5277, 0.8293, 0.512], ["B", 0.3471, 0.7702, 0.6569], ["Si", 0.8993, 0.7182, 0.648], ["O", 0.7618, 0.4768, 0.4974], ["B", 0.9477, 0.167, 0.7512], ["O", 0.3843, 0.4808, 0.5207], ["Si", 0.6658, 0.1916, 0.5762], ["B", 0.8101, 0.3197, 0.6699], ["O", 0.6535, 0.3632, 0.8401], ["O", 0.1238, 0.3989, 0.8829], ["O", 0.183, 0.5525, 0.7433]]}, "structure_after_r2scan": {"lattice_angstrom": [[11.782, 0.0, 0.0], [0.0, 11.782, 0.0], [0.0, 0.0, 34.66]], "sites_fractional": [["Ga", 0.9817, 0.957, 0.4235], ["In", 0.2359, 0.2843, 0.4369], ["Ga", 0.9947, 0.5213, 0.4093], ["In", 0.2507, 0.7479, 0.4197], ["Ga", 0.4522, 0.9673, 0.4113], ["In", 0.7655, 0.2658, 0.425], ["Ga", 0.4886, 0.466, 0.4235], ["In", 0.7496, 0.7494, 0.4289], ["As", 0.1159, 0.3783, 0.382], ["As", 0.3769, 0.1445, 0.3865], ["As", 0.1158, 0.8725, 0.3787], ["As", 0.3878, 0.6115, 0.3845], ["As", 0.6137, 0.3599, 0.3808], ["As", 0.8881, 0.1172, 0.3867], ["As", 0.6152, 0.8703, 0.3831], ["As", 0.8646, 0.6397, 0.3754], ["Ga", 0.0007, 0.2447, 0.341], ["In", 0.2546, 0.011, 0.3413], ["Ga", 0.9986, 0.7521, 0.3373], ["In", 0.2509, 0.4999, 0.339], ["Ga", 0.4961, 0.2404, 0.339], ["In", 0.7484, 0.0013, 0.3409], ["Ga", 0.5008, 0.7457, 0.3403], ["In", 0.7408, 0.4928, 0.3387], ["As", 0.1151, 0.125, 0.2974], ["As", 0.385, 0.375, 0.2974], ["As", 0.1151, 0.625, 0.2974], ["As", 0.385, 0.875, 0.2974], ["As", 0.6151, 0.125, 0.2974], ["As", 0.885, 0.375, 0.2974], ["As", 0.6151, 0.625, 0.2974], ["As", 0.885, 0.875, 0.2974], ["Ga", 0.0, 0.0, 0.2549], ["In", 0.25, 0.25, 0.2549], ["Ga", 0.0, 0.5, 0.2549], ["In", 0.25, 0.75, 0.2549], ["Ga", 0.5, 0.0, 0.2549], ["In", 0.75, 0.25, 0.2549], ["Ga", 0.5, 0.5, 0.2549], ["In", 0.75, 0.75, 0.2549], ["As", 0.1151, 0.375, 0.2125], ["As", 0.385, 0.125, 0.2125], ["As", 0.1151, 0.875, 0.2125], ["As", 0.385, 0.625, 0.2125], ["As", 0.6151, 0.375, 0.2125], ["As", 0.885, 0.125, 0.2125], ["As", 0.6151, 0.875, 0.2125], ["As", 0.885, 0.625, 0.2125], ["Ga", 0.0, 0.25, 0.17], ["In", 0.25, 0.0, 0.17], ["Ga", 0.0, 0.75, 0.17], ["In", 0.25, 0.5, 0.17], ["Ga", 0.5, 0.25, 0.17], ["In", 0.75, 0.0, 0.17], ["Ga", 0.5, 0.75, 0.17], ["In", 0.75, 0.5, 0.17], ["As", 0.1151, 0.125, 0.1275], ["As", 0.385, 0.375, 0.1275], ["As", 0.1151, 0.625, 0.1275], ["As", 0.385, 0.875, 0.1275], ["As", 0.6151, 0.125, 0.1275], ["As", 0.885, 0.375, 0.1275], ["As", 0.6151, 0.625, 0.1275], ["As", 0.885, 0.875, 0.1275], ["Ga", 0.0043, 0.0058, 0.0843], ["In", 0.2486, 0.2497, 0.0821], ["Ga", 0.0073, 0.4931, 0.0882], ["In", 0.2537, 0.7474, 0.0844], ["Ga", 0.5002, 0.0049, 0.0846], ["In", 0.7463, 0.2505, 0.0847], ["Ga", 0.4998, 0.4962, 0.0833], ["In", 0.7484, 0.7506, 0.0853], ["As", 0.0957, 0.3713, 0.0405], ["As", 0.4086, 0.146, 0.0414], ["As", 0.1245, 0.8834, 0.0406], ["As", 0.3833, 0.6256, 0.0381], ["As", 0.5954, 0.3535, 0.0425], ["As", 0.889, 0.1328, 0.0409], ["As", 0.6199, 0.8793, 0.0427], ["As", 0.899, 0.6238, 0.0503], ["Ga", 0.9407, 0.2832, 0.9919], ["In", 0.3045, 0.9834, 0.0083], ["Ga", 0.0084, 0.7435, 0.0066], ["In", 0.2083, 0.5273, 0.0031], ["Ga", 0.5182, 0.2386, 0.9672], ["In", 0.7881, 0.9699, 0.0031], ["Ga", 0.5073, 0.7554, 0.9981], ["In", 0.7476, 0.4936, 0.0217], ["O", 0.8219, 0.3191, 0.6378], ["O", 0.1246, 0.9446, 0.5416], ["Si", 0.1355, 0.3893, 0.8397], ["Si", 0.6471, 0.632, 0.8084], ["Si", 0.4444, 0.5662, 0.5469], ["Si", 0.5759, 0.2534, 0.8201], ["Si", 0.3366, 0.397, 0.9391], ["O", 0.3878, 0.2338, 0.52], ["O", 0.6612, 0.6412, 0.0038], ["Si", 0.1448, 0.4325, 0.6406], ["O", 0.1323, 0.0224, 0.8159], ["O", 0.3338, 0.0424, 0.5544], ["O", 0.0649, 0.3414, 0.561], ["O", 0.5754, 0.5656, 0.5321], ["Si", 0.7302, 0.8823, 0.6988], ["O", 0.4218, 0.1298, 0.7524], ["O", 0.013, 0.5069, 0.9428], ["O", 0.1251, 0.4745, 0.6845], ["O", 0.3954, 0.7876, 0.8442], ["O", 0.2345, 0.0067, 0.7495], ["Si", 0.5263, 0.208, 0.7397], ["O", 0.8321, 0.0944, 0.7437], ["Si", 0.1036, 0.7977, 0.6254], ["Si", 0.424, 0.3539, 0.5022], ["Si", 0.9958, 0.7127, 0.4677], ["O", 0.7793, 0.4097, 0.8979], ["O", 0.499, 0.7095, 0.7348], ["O", 0.1216, 0.5148, 0.8222], ["B", 0.0631, 0.6192, 0.9365], ["O", 0.6758, 0.3149, 0.5788], ["O", 0.354, 0.5351, 0.9379], ["O", 0.3594, 0.8751, 0.4354], ["O", 0.6809, 0.741, 0.4807], ["O", 0.3795, 0.6775, 0.5315], ["B", 0.1502, 0.0707, 0.4634], ["B", 0.2026, 0.2162, 0.6148], ["O", 0.6609, 0.9608, 0.4919], ["O", 0.0302, 0.1148, 0.7594], ["O", 0.2304, 0.7872, 0.6413], ["Si", 0.0517, 0.0515, 0.6424], ["O", 0.7018, 0.4968, 0.6212], ["O", 0.0789, 0.0515, 0.686], ["B", 0.1928, 0.4675, 0.7164], ["B", 0.9898, 0.4017, 0.5841], ["Si", 0.2512, 0.9725, 0.5264], ["O", 0.4507, 0.9333, 0.9006], ["Si", 0.9202, 0.2804, 0.812], ["Si", 0.7686, 0.3896, 0.602], ["O", 0.4107, 0.3456, 0.9736], ["O", 0.8158, 0.3792, 0.9761], ["O", 0.0142, 0.2801, 0.9465], ["O", 0.2958, 0.2344, 0.5908], ["Si", 0.2917, 0.6236, 0.9075], ["O", 0.6618, 0.5831, 0.7647], ["O", 0.8584, 0.0494, 0.4948], ["O", 0.6955, 0.127, 0.619], ["O", 0.9248, 0.8185, 0.4464], ["B", 0.0112, 0.791, 0.7796], ["O", 0.688, 0.763, 0.8087], ["O", 0.6414, 0.4938, 0.9489], ["Si", 0.0769, 0.3916, 0.9301], ["Si", 0.3707, 0.5431, 0.6315], ["O", 0.2454, 0.9288, 0.8732], ["O", 0.3889, 0.3715, 0.4555], ["O", 0.3404, 0.584, 0.8662], ["O", 0.4812, 0.2829, 0.7039], ["O", 0.0429, 0.8903, 0.7628], ["O", 0.4571, 0.2311, 0.8415], ["O", 0.1404, 0.1209, 0.6128], ["O", 0.3225, 0.7556, 0.9152], ["Si", 0.3628, 0.0138, 0.7657], ["O", 0.3546, 0.013, 0.8126], ["Si", 0.3543, 0.8508, 0.883], ["O", 0.738, 0.0542, 0.8807], ["Si", 0.7232, 0.0814, 0.4995], ["Si", 0.7639, 0.0786, 0.8355], ["O", 0.9784, 0.4168, 0.4995], ["O", 0.4859, 0.4909, 0.7294], ["O", 0.6502, 0.1382, 0.8192], ["O", 0.7917, 0.2157, 0.6934], ["O", 0.2367, 0.0496, 0.4874], ["O", 0.1083, 0.6569, 0.9773], ["O", 0.8698, 0.1665, 0.8327], ["Si", 0.0601, 0.3155, 0.5151], ["O", 0.2413, 0.5117, 0.6207], ["O", 0.9214, 0.0951, 0.6306], ["O", 0.7493, 0.874, 0.7448], ["O", 0.6461, 0.272, 0.9417], ["O", 0.9009, 0.775, 0.7906], ["O", 0.378, 0.658, 0.6567], ["Si", 0.7825, 0.8455, 0.7889], ["Si", 0.8129, 0.83, 0.5786], ["O", 0.3063, 0.852, 0.5161], ["O", 0.2624, 0.1476, 0.865], ["O", 0.7031, 0.8139, 0.5514], ["Si", 0.5006, 0.9707, 0.9417], ["O", 0.79, 0.9609, 0.814], ["O", 0.6368, 0.6035, 0.6877], ["O", 0.9201, 0.8518, 0.5498], ["O", 0.1581, 0.609, 0.911], ["O", 0.8122, 0.7912, 0.6782], ["O", 0.8217, 0.0524, 0.9528], ["O", 0.0279, 0.4514, 0.6167], ["Si", 0.3804, 0.1698, 0.5621], ["O", 0.2658, 0.3491, 0.8328], ["O", 0.8985, 0.6187, 0.4781], ["O", 0.1524, 0.1295, 0.431], ["O", 0.7617, 0.0009, 0.6774], ["Si", 0.6223, 0.4878, 0.4972], ["O", 0.1023, 0.7504, 0.5804], ["O", 0.2892, 0.4022, 0.716], ["Si", 0.3877, 0.6569, 0.8297], ["B", 0.7507, 0.1467, 0.7216], ["O", 0.6923, 0.1737, 0.4673], ["Si", 0.5722, 0.5955, 0.7291], ["O", 0.5563, 0.2908, 0.7758], ["Si", 0.875, 0.4819, 0.4805], ["Si", 0.1094, 0.008, 0.7689], ["O", 0.6371, 0.1341, 0.7287], ["O", 0.9978, 0.1912, 0.5089], ["O", 0.0669, 0.7584, 0.5039], ["B", 0.963, 0.0921, 0.4942], ["O", 0.8384, 0.7214, 0.606], ["O", 0.5896, 0.537, 0.4549], ["O", 0.5945, 0.8662, 0.6924], ["O", 0.0881, 0.7067, 0.7855], ["O", 0.47, 0.1007, 0.9517], ["Si", 0.4796, 0.8323, 0.7154], ["O", 0.0555, 0.9237, 0.6218], ["O", 0.3574, 0.3245, 0.9009], ["Si", 0.7577, 0.9841, 0.9192], ["O", 0.2971, 0.6382, 0.7955], ["O", 0.8554, 0.392, 0.8274], ["O", 0.5415, 0.7069, 0.9487], ["O", 0.8719, 0.4325, 0.436], ["O", 0.5613, 0.3638, 0.5008], ["Si", 0.6514, 0.6302, 0.9569], ["O", 0.9845, 0.705, 0.9242], ["O", 0.0532, 0.2966, 0.8206], ["Si", 0.8679, 0.7634, 0.9358], ["O", 0.8532, 0.5817, 0.6665], ["O", 0.7178, 0.5602, 0.8406], ["O", 0.0392, 0.0228, 0.4719], ["O", 0.2028, 0.3938, 0.9536], ["O", 0.8772, 0.413, 0.574], ["O", 0.1759, 0.3168, 0.4917], ["O", 0.7313, 0.4065, 0.6912], ["Si", 0.0538, 0.8264, 0.5454], ["Si", 0.4193, 0.4043, 0.7016], ["Si", 0.7229, 0.3847, 0.9395], ["O", 0.4274, 0.4437, 0.6569], ["Si", 0.6398, 0.835, 0.5109], ["O", 0.7873, 0.9354, 0.6057], ["O", 0.5137, 0.618, 0.8186], ["O", 0.0181, 0.7226, 0.6517], ["Si", 0.7963, 0.0433, 0.6341], ["B", 0.4006, 0.7877, 0.5224], ["O", 0.8266, 0.8675, 0.9091], ["Si", 0.2462, 0.0296, 0.8411], ["O", 0.507, 0.1656, 0.5796], ["Si", 0.7291, 0.5243, 0.6666], ["O", 0.8882, 0.8169, 0.9804], ["O", 0.178, 0.3007, 0.6405], ["Si", 0.7476, 0.4307, 0.8525], ["O", 0.374, 0.8372, 0.6854], ["O", 0.4445, 0.9135, 0.7508], ["Si", 0.1671, 0.5967, 0.7877], ["O", 0.7673, 0.6703, 0.9364], ["O", 0.4432, 0.5599, 0.5927], ["O", 0.6984, 0.1208, 0.5428], ["O", 0.4348, 0.897, 0.9768], ["Si", 0.3365, 0.2621, 0.8595], ["O", 0.9036, 0.2671, 0.766], ["O", 0.0809, 0.6423, 0.4383], ["O", 0.6363, 0.9468, 0.9407], ["O", 0.5051, 0.8323, 0.519], ["B", 0.3259, 0.761, 0.6611], ["Si", 0.8821, 0.7069, 0.6506], ["O", 0.7562, 0.4637, 0.5015], ["B", 0.9253, 0.1562, 0.7542], ["O", 0.3778, 0.4595, 0.5274], ["Si", 0.6432, 0.1811, 0.5803], ["B", 0.7808, 0.3135, 0.6747], ["O", 0.6383, 0.353, 0.8435], ["O", 0.1079, 0.3842, 0.8854], ["O", 0.1614, 0.5274, 0.748]]}, "definitions": "The barrier for holes is the channel's valence edge less the insulator's, and that for electrons is the insulator's conduction edge less the channel's. By our own rule, the glass's valence edge passes over one filled level for every 20 anions, which in oxides usually puts it 0.2 to 0.7 eV under the highest, and with nitrogen can put it further. Its conduction edge passes over up to as many empty levels that are spread over fewer than ten atoms.", "run_times": ["r²SCAN and HSE06 on the channel's crystal in our DFT code (8 atoms): 279 s on 16 vCPUs (AMD EPYC).", "melt, quench and vibrations of the glass with PET-MAD, 6 runs (116 atoms): 1,017 to 2,958 s each on 4 vCPUs (AMD EPYC, Intel Xeon).", "r²SCAN relaxation of the glass in our DFT code, 6 runs (116 atoms): 87 to 425 s each on 16 vCPUs (AMD EPYC, Intel Xeon).", "levels of the glass in our DFT code, once with HSE06 and twice with dielectric-dependent PBE0, 6 runs (116 atoms): 215 to 599 s each on 16 vCPUs (AMD EPYC, Intel Xeon).", "melt and quench of the insulator on the channel with PET-MAD, 10 runs (274 atoms): 664 to 2,406 s each on 16 vCPUs (AMD EPYC, Intel Xeon).", "r²SCAN relaxation of the stack in our DFT code, 10 runs (274 atoms): 222 to 612 s each on 16 vCPUs (AMD EPYC, Intel Xeon)."]}